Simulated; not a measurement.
{"formula": "Pd8AuSe2", "space_group": "Cm", "property": "plasma frequency and Fermi velocity", "method": {"name": "r²SCAN", "program": "The DFT code and BoltzTraP2 26.3.1", "known_error": "In our tests on 28 metals, its plasma frequencies missed the measured ones by 13% in the median and were mostly too high, most of all in the magnets Fe and FeSn, at 1.7 and 2.6 times the measured."}, "notes": ["BoltzTraP2 interpolated the bands from 917 irreducible k-points. The sums over the Fermi surface are at 300 K, without spin–orbit coupling. The plasma frequency is Drude's, unscreened. All electrons are taken to have one mean free path λ, which isn't calculated. Correlations that make electrons heavier are left out."], "values": {"plasma_frequency_eV": 2.92, "rms_fermi_velocity_1e5_m_per_s": 2.92, "resistivity_times_mean_free_path_1e-16_ohm_m2": 17.9, "lowest_plasma_frequency_eV": 2.76, "highest_plasma_frequency_eV": 3.18, "resistivity_times_mean_free_path_along_best_axis_1e-16_ohm_m2": 15.4, "resistivity_times_mean_free_path_along_worst_axis_1e-16_ohm_m2": 20.0}, "structure": {"cell": {"a": 6.934, "b": 12.521, "c": 4.837, "beta": 122.53}, "sites": [["Pd", "2a", 0, 0, 0], ["Pd", "2a", 0.2316, 0, 0.6986], ["Pd", "4b", 0.1082, 0.3842, 0.7386], ["Pd", "4b", 0.3994, 0.1982, 0.0613], ["Pd", "4b", 0.4292, 0.3257, 0.5753], ["Au", "2a", 0.6605, 0, 0.2782], ["Se", "4b", 0.1932, 0.1594, 0.3556]], "relaxed_in": "r²SCAN", "starting_structure": "a calculated one from the Alexandria database"}, "ground_state": {"method": "r²SCAN", "program": "dft", "energy_above_hull_meV_per_atom": 53, "magnetic_order": "none"}, "notes_on_the_results": {"notes": ["The plasma frequency is 3.18 eV at 3° from c, 2.80 along b and 2.76 at 3° from the normal to the bc plane, with a root mean square of 2.92. On their own k-mesh, these sums have 0.62 states per eV and atom at the Fermi level.", "The resistivity times λ is 15.4 × 10⁻¹⁶ Ω m² at 3° from c, 19.0 at 3° from the normal to the bc plane and 20.0 along b, with a harmonic mean of 17.9."]}, "run_times": {"this_property": ["r²SCAN single point with band energies, 5 runs (11 atoms, 240 k-points): from 12 s (bands at 139 k-points) to 53 s (bands at 320 k-points) on 16 vCPUs, summing to 2.5 min.", "BoltzTraP2, band interpolation and Boltzmann transport, 3 runs (11 atoms, 6 bands): from 2 s (139 irreducible k-points) to 5 s (917 irreducible k-points) on 4 vCPUs (AMD EPYC), summing to 10 s.", "Together these used 41 vCPU-minutes."]}}